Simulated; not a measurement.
{"formula": "C16H8F4N2", "space_group": "C2/c", "property": "relaxed structure and formation energy", "method": {"name": "r²SCAN+rVV10", "program": "dft", "known_error": "On molecular and organic crystals with hydrogen in our tests, none with a Hubbard U, it put 14 formation energies 0.1 eV per atom below their measured enthalpies, and made volumes 5% too small, on average. Its competing phases and elements may have used any of our builds. Put on one zero, their energies agreed within 0.13 meV per atom in nine of ten, but about one magnetic run in fifty ended in another state."}, "notes": ["The hull is built from a list of measured and predicted phases of these elements, in the same method. Most of those were relaxed by a learned potential and then loosely by DFT, which in a few left the potential's cell as it was.", "The formation energy leaves out zero-point energy, which matters with so much hydrogen.", "The cohesive energy is relative to free atoms, and not to free molecules.", "An organic compound can lie far above the hull and still keep, since its bonds change only over high barriers.", "The groups are judged by their atoms' distances, and leave out bonds to metals.", "A label such as C1 counts that element's sites, in the structure's order.", "The formation energy is relative to graphite, H₂ molecules, N₂ molecules and F₂ molecules.", "Our list of phases has no other structure of this formula, so none was compared.", "In a crystal of molecules, the gap in r²SCAN+rVV10 was typically 35 to 45% narrower than by G₀W₀ in our tests."], "structure": {"cell": {"a": 16.262, "b": 5.816, "c": 12.192, "beta": 98.57}, "sites": [["C", "8f", 0.001, 0.1832, 0.0703], ["C", "8f", 0.0523, 0.1812, 0.5293], ["C", "8f", 0.055, 0.0017, 0.1035], ["C", "8f", 0.1094, 0.001, 0.7115], ["C", "8f", 0.113, 0.1945, 0.7799], ["C", "8f", 0.1578, 0.1889, 0.2498], ["C", "8f", 0.163, 0.1888, 0.8825], ["C", "8f", 0.2054, 0.1783, 0.3542], ["H", "8f", 0.0765, 0.3462, 0.7545], ["H", "8f", 0.1589, 0.3416, 0.1992], ["H", "8f", 0.1674, 0.337, 0.9372], ["H", "8f", 0.2424, 0.3248, 0.3874], ["N", "8f", 0.2084, 0.0058, 0.9204], ["F", "8f", 0.0038, 0.3627, 0.3622], ["F", "8f", 0.1049, 0.3577, 0.5508]], "relaxed_in": "r²SCAN+rVV10", "before_relaxation": {"source": "a measured one from the Crystallography Open Database", "space_group": "C2/c", "cell": {"a": 17.126, "b": 5.919, "c": 12.376, "beta": 100.56}, "sites": [["C", "8f", 0.0013, 0.177, 0.071], ["C", "8f", 0.0513, 0.1755, 0.5288], ["C", "8f", 0.0539, 0.0005, 0.1031], ["C", "8f", 0.1088, 0.0016, 0.7118], ["C", "8f", 0.1122, 0.1887, 0.7809], ["C", "8f", 0.1571, 0.1822, 0.247], ["C", "8f", 0.1633, 0.1812, 0.8823], ["C", "8f", 0.2053, 0.1727, 0.3508], ["H", "8f", 0.0811, 0.3155, 0.7598], ["H", "8f", 0.1573, 0.3086, 0.2024], ["H", "8f", 0.1654, 0.307, 0.9277], ["H", "8f", 0.2366, 0.2979, 0.3745], ["N", "8f", 0.2093, 0.0052, 0.9183], ["F", "8f", 0.0023, 0.3537, 0.3617], ["F", "8f", 0.1019, 0.3511, 0.5509]]}}, "values": {"formation_energy_eV_per_atom": -0.221, "energy_above_hull_meV_per_atom": 355, "cohesive_energy_eV_per_atom": 5.39, "band_gap_eV": 3.21, "gap_is_direct": false, "least_direct_gap_eV": 3.3, "density_g_per_cm3": 1.77, "volume_Å3_per_atom": 9.5, "magnetic_order": "none", "covalent_groups_of_non_metals_per_formula_unit": {"C16H8F4N2": 1}, "dimensions_of_bonding": 0, "is_polar": false, "nearest_neighbours_Å": {"C–H": 1.08, "C–F": 1.34, "C–N": 1.34, "C–C": 1.38}, "neighbours": {"C1 and C2": "1 F at 1.34 Å and 2 C at 1.38 to 1.39 Å", "C3 and C4": "3 C at 1.39 to 1.47 Å", "C5 and C6": "1 H at 1.08 Å and 2 C at 1.39 to 1.40 Å (C–C–C 119°)", "C7 and C8": "1 H at 1.09 Å, 1 N at 1.34 Å and 1 C at 1.39 Å (N–C–C 123 to 124°)", "H1, H2, H3 and H4": "1 C at 1.08 to 1.09 Å", "N": "2 C at 1.34 Å (117° apart)", "F1 and F2": "1 C at 1.34 Å"}, "lowest_mixture_of_other_formulas": [{"formula": "C", "share_of_atoms": 0.533}, {"formula": "NH4(HF)3F", "space_group": "R3c", "share_of_atoms": 0.267, "formation_energy_eV_per_atom": -1.365, "structure_is_from": "the Materials Project"}, {"formula": "NH4HF2", "space_group": "Pmna", "share_of_atoms": 0.178, "formation_energy_eV_per_atom": -1.183, "structure_is_from": "the Materials Project"}, {"formula": "N2", "space_group": "P4_2/mnm", "share_of_atoms": 0.022, "formation_energy_eV_per_atom": -0.047, "structure_is_from": "the Materials Project"}], "energy_above_that_mixture_meV_per_atom": 355}, "measured": ["Measured at 294 K: a = 17.126 Å, b = 5.919 Å, c = 12.376 Å and β = 100.56° (Ferrer et al., Acta Crystallographica E, 2006; COD 2209793). The relaxed volume is 7.5% smaller. In the measured cell, the relaxed fractional coordinates put every atom but H within 0.07 Å of its measured place, and every H within 0.24 Å. A measured place of H is often rough, above all where it was found with X-rays, which hardly see H and put it too near the atom that it is bonded to."], "notes_on_the_results": {"notes": ["DFT reaches this structure both by itself and after a learned potential has taken the relaxation's first steps. No distortion of lower symmetry was looked for, except any that an order of spins or orbitals brings, so the crystal may be unstable against one.", "Its volume ends 8% smaller than in the measured structure from which it began. The calculation leaves out thermal and zero-point expansion.", "The strongest bonds, judged by their lengths, form separate C₁₆H₈N₂F₄ groups, and the shortest contact between those is H–H at 2.41 Å. Between atoms other than H it is F–F at 2.72 Å.", "No moments survive from a start with parallel spins.", "The band gap is indirect, from Γ to a point near k = (0, 0.44, 0). The least direct gap lies at a point near k = (0, 0.22, 0). Here k is in the reciprocal axes of the conventional cell."]}, "run_times": {"relaxation_and_ground_state": ["The learned potential PET-MAD, first guess at the structure, which DFT may not use (60 atoms): 29 s on 4 vCPUs (Intel Xeon).", "r²SCAN+rVV10 single point, 2 runs (60 atoms, 16 k-points, spin-polarised): 13 to 18 s each on 16 vCPUs (Intel Xeon).", "r²SCAN+rVV10 relaxation, 5 runs (60 atoms): from 5 s (16 k-points, 2 steps) to 35 s (80 k-points, 2 steps) on 16 vCPUs, summing to 1.9 min.", "r²SCAN+rVV10 single point with band energies, 2 runs (60 atoms, 16 k-points): 9 s (bands at 38 k-points) and 27 s (bands at 57 k-points) on 16 vCPUs.", "Together these used 50 vCPU-minutes."]}}